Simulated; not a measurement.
{"formula": "GdAuSn", "space_group": "P6_3mc", "property": "surface energy and work function", "of": {"face": "(1 0 -1 2)", "terminations": ["half a plane of Au, with Sn at 0.55 Å beneath it as cut", "half a plane of Au, with Sn at 1.29 Å beneath it as cut"]}, "method": {"name": "r²SCAN on a slab", "program": "dft", "known_error": "In our r²SCAN tests on four faces of Fe and Ni, work functions were 0.25 to 1.0 eV too low, and Fe's mean surface energy matched measurement; other magnets' are untested."}, "notes": ["The slab was started in the crystal's magnetic order, and no other was tried at the face.", "The surface stress is rough: in our test on one face of a metal, it went from 0.8 to 1.9 N/m with the mesh and the thickness.", "The moments are sizes, for each element's outermost atoms, however deep those lie. Each is within a sphere whose radius is about 0.4 of its atom's shortest bond, so a change in that bond at the face changes the value by that alone.", "The cut leaves half of one plane on each side, and a face that ends in a whole plane can have very different values.", "The cut breaks 13.5 Gd–Au (3.02 to 3.65 Å), 11.5 Gd–Sn (3.19 to 3.42 Å), 7.7 Au–Sn (2.81 to 3.00 Å) and 3.8 Gd–Gd (3.75 Å) bonds per nm², for the two new faces together.", "The slab's two sides differ, so its energy and stress are their means, and any pair of numbers is in the order of the terminations.", "The slab is bare and stoichiometric. A learned potential (PET-OMat, with Tb for Gd) chose its cut and starting positions, from which r²SCAN relaxed it, with its middle held. A reconstruction may have been missed, and no other thickness was tried.", "The values leave out spin–orbit coupling.", "The remaining notes are on the crystal's structure and ground state.", "A real form can lie above another if it is made at high pressure or temperature. DFT can also misrank two forms, as r²SCAN puts rutile above anatase, and hcp Co above bcc.", "r²SCAN can choose the wrong magnetic order in a metal."], "caution": "The crystal's structure or ground state is in some doubt; see the notes after the results.", "values": {"mean_surface_energy_J_per_m2": 1.1, "work_function_eV": [3.56, 4.12], "mean_tensile_surface_stress_averaged_over_directions_N_per_m": 0.8, "outer_atoms_move_out_from_slab_middle_A": [{"Au": -0.69}, {"Au": -0.58}], "moment_within_spheres_of_topmost_atoms_μB": [{"Gd": 7.11}, {"Gd": 7.12}], "their_moment_within_spheres_in_the_crystal_μB": [{"Gd": 7.11}, {"Gd": 7.11}]}, "structure": {"cell": {"a": 4.7, "c": 7.505}, "sites": [["Gd", "2a", 0, 0, 0], ["Au", "2b", "1/3", "2/3", 0.1755], ["Sn", "2b", "1/3", "2/3", 0.7754]], "relaxed_in": "r²SCAN", "starting_structure": "a calculated one from the Materials Project", "slab": {"atoms": 48, "thickness_A": 11.0, "surface_cell": {"a": 9.39, "b": 11.08, "gamma": 90.0}}}, "ground_state": {"method": "r²SCAN", "program": "dft", "energy_above_hull_meV_per_atom": 33, "magnetic_order": "antiferromagnetic"}, "notes_on_the_results": {"notes": ["Another cut of this face gives 1.07 J/m², as the mean of its two sides.", "The remaining notes are on the crystal's structure and ground state.", "The crystal lies 33 meV per atom above another structure of this formula, one from the Materials Project in space group F-43m.", "A non-collinear magnetic order, of which none was calculated, is likely to be lower."]}, "run_times": {"this_property": ["The learned potential PET-OMat, first guess at the structure, which DFT may not use (12 atoms): 9 s on 4 vCPUs (Intel Xeon).", "The learned potential PET-OMat, screening and relaxations of candidate slabs, 3 runs (at most 96 atoms): from 42 s (1 face) to 2.7 min (12 faces) on 16 vCPUs (Intel Xeon), summing to 4.2 min.", "r²SCAN relaxation in a fixed cell, 6 runs (spin-polarised, cell with vacuum): from 2.4 min (24 atoms, 40 k-points, 6 steps) to 9.6 min (48 atoms, 16 k-points, 6 steps) on 16 vCPUs (Intel Xeon), summing to 31 min.", "r²SCAN single point, 10 runs (spin-polarised): from 60 s (12 atoms, 756 k-points) to 8.2 min (48 atoms, 30 k-points, cell with vacuum) on 16 vCPUs, summing to 31 min.", "Together these used 18 vCPU-hours.", "These runs were for 6 cuts of its faces together."]}}